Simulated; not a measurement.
{"formula": "RbBiSe2", "space_group": "R-3m", "property": "refractive index and optical absorption", "method": {"name": "r²SCAN with spin–orbit coupling, by independent particles, with the shift that would give HSE06's gap without the coupling, and without excitons, local fields or phonons", "program": "dft", "known_error": "In our tests it missed 15 measured gaps of compounds of Tl, Pb or Bi by 0.4 eV on average, mostly too low, and eight refractive indices were 4% too high."}, "notes": ["Each transition is smeared by 0.1 eV, which limits how well an onset is placed.", "The remaining notes are on the crystal's structure and ground state.", "Without spin–orbit coupling, the gap in r²SCAN+rVV10 of a compound of Pb, Bi or Po can be far wider than the real one, as it is in PbTe and Bi₂Te₃.", "With spin–orbit coupling a gap in r²SCAN+rVV10 is usually too narrow, so it needn't be nearer the real one than the gap without."], "values": {"refractive_index_at_long_wavelengths": 3.1, "electronic_permittivity": 9.6, "refractive_index_at_589_nm": 3.67, "refractive_index_at_589_nm_by_polarisation": {"across c": 3.89, "along c": 3.24}, "birefringence_at_long_wavelengths": 0.407, "birefringence_at_589_nm": 0.644, "abbe_number": null, "onset_of_direct_absorption_at_1_per_μm_eV": 1.58, "onset_above_band_gap_eV": 0.39, "onset_of_direct_absorption_at_10_per_μm_eV": 1.83, "direct_absorption_at_589_nm_per_μm": 19, "efficiency_of_an_ideal_solar_cell_0.5_μm_thick_by_direct_absorption_percent": 21.3}, "structure": {"cell": {"a": 4.283, "c": 23.887}, "sites": [["Rb", "3a", 0, 0, 0], ["Bi", "3b", 0, 0, 0.5], ["Se", "6c", 0, 0, 0.2352]], "relaxed_in": "r²SCAN+rVV10", "starting_structure": "a calculated one, made by putting other elements into a structure from the Materials Project or the Crystallography Open Database and relaxing it with the learned potential PET-OMat"}, "ground_state": {"method": "r²SCAN+rVV10", "program": "dft", "energy_above_hull_meV_per_atom": 0, "magnetic_order": "none"}, "notes_on_the_results": {"notes": ["Every transition is moved up by 0.30 eV, which without the coupling would make the least direct gap 2.12 eV, as in HSE06. The coupling narrows r²SCAN's least direct gap by 0.57 eV, to 1.25 eV, which the shift makes 1.55 eV. It narrows r²SCAN's band gap by 0.52 eV, and the same change turns the 1.71 eV in HSE06 into 1.19 eV.", "Some polarisation reaches 1 per μm at 1.56 eV, and at 1.69 eV all of them do, a spread of 0.13 eV. By axis, it is first reached at 1.56 eV across c and 1.69 eV along c.", "Up to 9 eV, the mean ε₂, smoothed by 0.1 eV, has peaks of 16 at 3.3 eV, 11 at 5.2 eV and 2.4 at 7.4 eV.", "Light of 589 nm lies above the direct gap, so the index there is the real part of a complex one, which we haven't tested and which can change fast with the wavelength. The mean index doesn't rise from 656 nm to 486, where it is 4.01 and 3.57, so it has no Abbe number.", "Sunlight (AM1.5G) offers 40.6 mA/cm² above the band gap of 1.19 eV, of which a film 500 nm thick on a mirror, with no reflection at its front, absorbs 26.2 by direct transitions. With only the radiative loss of a perfect absorber with that gap, a film's efficiency would be 21.3%. With so indirect a gap a real film also absorbs with a phonon's help, as silicon does, and could be far more efficient.", "Without the coupling, by the same functional and shift, absorption would reach 1 per μm at 2.22 eV, which is 0.51 eV above its band gap of 1.71 eV; the index at 589 nm would be 3.48; a film's efficiency would be 13.7%."]}, "run_times": {"this_property": ["r²SCAN single point (4 atoms, 81 k-points): 3 s on 4 vCPUs (AMD EPYC 9R45).", "r²SCAN single point (4 atoms, 392 k-points): 7 s on 4 vCPUs (Intel Xeon).", "r²SCAN single point with band energies, 4 runs (4 atoms, 81 k-points): from 5 s (bands at 15 k-points) to 7 s (bands at 22 k-points) on 4 vCPUs (Intel Xeon), summing to 24 s.", "HSE06 single point with band energies (4 atoms, 196 k-points, bands at 4 k-points): 12 s on 16 vCPUs (AMD EPYC).", "r²SCAN+SOC single point with band energies (4 atoms, 81 k-points, with a search for the band edges over many further k-points): 8 s on 16 vCPUs (Intel Xeon).", "r²SCAN+SOC single point with independent-particle optics (4 atoms, 256 k-points, 16,384-point k-mesh for the optics, 102 bands): 11 min on 16 vCPUs (Intel Xeon).", "r²SCAN single point with independent-particle optics (4 atoms, 256 k-points, 16,384-point k-mesh for the optics, 51 bands): 35 s on 16 vCPUs (Intel Xeon).", "r²SCAN single point with independent-particle optics (4 atoms, 196 k-points, 51 bands, k·p interpolation between the k-points): 20 s on 4 vCPUs (Intel Xeon).", "Together these used 3.3 vCPU-hours."]}}